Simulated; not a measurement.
{"formula": "As2Se3", "space_group": "P-1", "property": "Seebeck coefficient against doping and temperature", "of": {"carriers": "holes"}, "method": {"name": "Boltzmann equation at a constant relaxation time, on HSE06's bands with spin–orbit coupling, as our own script fitted them to its levels and r²SCAN's", "program": "The DFT code and BoltzTraP2 26.3.1", "known_error": "In our only tests with gaps over 1 eV in r²SCAN, on three oxides and TiCoSb, whose gaps reach 2.2 eV, it fell short of all 14 measured coefficients, typically by a third. Our checks add no k-points between the lines that a note describes, so a value can occasionally be off by several times what they show, above all where many bands cross near an edge, as in a supercell."}, "notes": ["Each mass is that of one parabolic band with as many holes and the same conductivity or Seebeck coefficient.", "The values without an axis are for grains of all orientations side by side. In so low a symmetry the axes are the conductivity's principal ones, which are found anew at each doping and temperature.", "While one sign of carrier conducts, the coefficient depends on how the relaxation time changes with energy, and not on its length. The second set of values has scattering in proportion to the density of states, which in doped crystals missed measurements by more, nearly always falling short, and sometimes had the wrong sign.", "The highest power factor is sought among the dopings of 10¹⁷ to 10²¹ per cm³ that give the coefficient the carriers' own sign, and leave the Fermi level within 0.5 eV of the gap.", "Doping only moves the Fermi level in the static crystal's bands, which is crude at 10²¹ per cm³. Phonon drag and polarons are left out, and whether the crystal can be so doped or so heated isn't calculated.", "The remaining notes are on the crystal's structure and ground state.", "The gap in r²SCAN+rVV10 is typically 20 to 30% too narrow, by our tests."], "values": {"net_doping_per_cm3": [1e+18, 1e+19, 1e+20, 1e+21], "seebeck_coefficient_microvolt_per_K": {"300 K": [507, 310, 127, 23], "600 K": [589, 391, 200, 52], "900 K": [640, 442, 247, 82]}, "seebeck_coefficient_with_scattering_by_density_of_states_microvolt_per_K": {"300 K": [470, 274, 93, -17], "600 K": [541, 343, 150, -10], "900 K": [585, 386, 191, 13]}, "seebeck_coefficient_by_axis_microvolt_per_K": {"best conducting": {"300 K": [503, 306, 124, 7], "600 K": [578, 380, 187, 31], "900 K": [621, 423, 227, 66]}, "second": {"300 K": [504, 307, 126, 35], "600 K": [595, 398, 209, 71], "900 K": [656, 458, 266, 96]}, "third": {"300 K": [529, 332, 145, 35], "600 K": [616, 418, 225, 62], "900 K": [665, 467, 271, 89]}}, "conductivity_over_relaxation_time_1e18_per_ohm_m_s": {"300 K": [0.03, 0.3, 3.0, 19], "600 K": [0.027, 0.27, 2.6, 16], "900 K": [0.023, 0.23, 2.2, 14]}, "conductivity_over_relaxation_time_by_axis_1e18_per_ohm_m_s": {"best conducting": {"300 K": [0.053, 0.53, 5.1, 24], "600 K": [0.046, 0.46, 4.3, 21], "900 K": [0.035, 0.35, 3.3, 18]}, "second": {"300 K": [0.026, 0.26, 2.5, 19], "600 K": [0.024, 0.23, 2.3, 17], "900 K": [0.021, 0.2, 2.0, 15]}, "third": {"300 K": [0.012, 0.12, 1.3, 13], "600 K": [0.013, 0.13, 1.3, 11], "900 K": [0.012, 0.12, 1.2, 9.2]}}, "undoped_seebeck_coefficient_microvolt_per_K": {"900 K": -170}, "undoped_seebeck_coefficient_with_scattering_by_density_of_states_microvolt_per_K": {"900 K": null}, "undoped_seebeck_coefficient_by_axis_microvolt_per_K": {"best conducting": {"900 K": -262}, "second": {"900 K": null}, "third": {"900 K": null}}, "undoped_conductivity_over_relaxation_time_1e18_per_ohm_m_s": {"900 K": 6.2e-05}, "undoped_conductivity_over_relaxation_time_by_axis_1e18_per_ohm_m_s": {"best conducting": {"900 K": 9.9e-05}, "second": {"900 K": 5.5e-05}, "third": {"900 K": 3.3e-05}}, "undoped_carriers_of_each_sign_per_cm3": {"900 K": 1200000000000000.0}, "fermi_level_below_the_valence_band_top_eV": {"300 K": [-0.09, -0.03, 0.06, 0.27], "600 K": [-0.23, -0.11, 0.02, 0.25], "900 K": [-0.41, -0.23, -0.04, 0.22]}, "conductivity_mass_in_electron_masses": {"300 K": [0.93, 0.93, 0.95, 1.5], "600 K": [1.0, 1.0, 1.1, 1.7], "900 K": [1.2, 1.2, 1.3, 2.0]}, "seebeck_mass_in_electron_masses": {"300 K": [1.1, 1.1, 1.0, 0.75], "600 K": [1.0, 1.0, 1.0, 0.88], "900 K": [1.0, 1.0, 1.0, 0.95]}, "highest_power_factor_over_relaxation_time_1e10_W_per_m_K2_s": {"300 K": 4.9, "600 K": 11, "900 K": 15}, "doping_at_that_power_factor_per_cm3": {"300 K": 7e+19, "600 K": 2e+20, "900 K": 3e+20}, "seebeck_coefficient_at_that_power_factor_microvolt_per_K": {"300 K": 149, "600 K": 159, "900 K": 174}, "gap_of_these_bands_eV": 1.87}, "structure": {"cell": {"a": 6.063, "b": 9.103, "c": 10.547, "alpha": 102.12, "beta": 102.63, "gamma": 89.73}, "sites": [["As", "2i", 0.0573, 0.1292, 0.1643], ["As", "2i", 0.1786, 0.8173, 0.3373], ["As", "2i", 0.3925, 0.6878, 0.6667], ["As", "2i", 0.3942, 0.3701, 0.8275], ["Se", "2i", 0.0545, 0.2848, 0.8804], ["Se", "2i", 0.0854, 0.0779, 0.3829], ["Se", "2i", 0.2316, 0.3792, 0.2438], ["Se", "2i", 0.2604, 0.4275, 0.6104], ["Se", "2i", 0.3219, 0.7824, 0.8853], ["Se", "2i", 0.4955, 0.881, 0.2551]], "relaxed_in": "r²SCAN+rVV10", "starting_structure": "a guess, made by putting other elements into another crystal's structure, and relaxing or resizing it with learned potentials"}, "ground_state": {"method": "r²SCAN+rVV10", "program": "dft", "energy_above_hull_meV_per_atom": 21, "magnetic_order": "none"}, "notes_on_the_results": {"notes": ["The bands are r²SCAN's, corrected by a fit to HSE06's own levels at 37 k-points. Near the edges the fit misses a point that is left out of it by about 3 meV, on average.", "The bands have a gap of 1.87 eV, against a gap of 1.42 eV in r²SCAN with spin–orbit coupling.", "Within 0.3 eV of their top, the valence bands have maxima at Γ (one valley).", "The sums count the calculated bands' states within 1.2 eV of the band edges, with BoltzTraP2's limit on the Fermi function's argument (fd._FD_XMAX) set to 60. For the second set, our script finds the mean squared velocity at each energy in bins of 0.005 meV, on up to eight randomly shifted k-meshes.", "BoltzTraP2 interpolated the bands from 1,252 k-points that symmetry leaves distinct, and misses further points near the edges by about 1 meV. The crystal's lattice planes lie up to 10.1 Å apart, so each k-point near a band edge was put on a line of 12 across the zone, at right angles to those planes. As a check, the sums were repeated with lines of half as many, and with a Fourier series that is smoother from one line to the next, each time with other random shifts. That changes the given tables of Seebeck coefficients and conductivities by 3% or less, with a coefficient's size taken as at least 86 μV/K and at most 500. Any that it changes by over 5%, or doesn't give, is null, as is an axis's coefficient wherever its conductivity is. So is any mass or power factor that rests on one, or itself changes by over 10%, or whose best doping isn't settled.", "The undoped values hang on the gap, and the coefficient above all on the assumption that electrons and holes have the same relaxation time. At 900 K they hold only for a perfect crystal, since a real one's defects can outnumber so few carriers. At 300 and 600 K so few carriers cross the gap that they aren't given.", "The remaining notes are on the crystal's structure and ground state.", "The crystal lies 21 meV per atom above another structure of this formula, a measured one (COD 9011471) in space group P2_1/c."]}, "run_times": {"this_property": ["r²SCAN single point (20 atoms, 24 k-points): 25 s on 4 vCPUs (AMD EPYC).", "r²SCAN single point (20 atoms, 72 k-points): 20 s on 16 vCPUs (AMD EPYC).", "r²SCAN single point with band energies, 3 runs (20 atoms, 24 k-points): from 15 s (bands at 15 k-points) to 26 s (bands at 84 k-points) on 16 vCPUs (AMD EPYC), summing to 61 s.", "r²SCAN+SOC single point with band energies, 11 runs (20 atoms, 24 k-points): from 43 s (bands at 7 k-points) to 3.0 min (bands at 49 k-points) on 16 vCPUs (Intel Xeon), summing to 20 min.", "Gaussian-process model of a hybrid's correction to the bands, 3 runs: 2 to 3 s each on 4 vCPUs (AMD EPYC), summing to 8 s.", "HSE06+SOC single point with band energies, 5 runs (20 atoms, 12 k-points, bands at 6 k-points, light settings): 13 to 16 min each on 8 vCPUs (Intel Xeon), summing to 73 min.", "r²SCAN+SOC single point with band energies, 18 runs (20 atoms, 24 k-points): from 74 s to 6.9 min (both of those: bands at 48 k-points) on 16 vCPUs (Intel Xeon), summing to 47 min.", "BoltzTraP2, band interpolation and Boltzmann transport, 3 runs (20 atoms, 17 bands): from 20 s (1,252 irreducible k-points) to 25 s (1,048 irreducible k-points) on 4 vCPUs (AMD EPYC), summing to 70 s.", "BoltzTraP2, band interpolation and search for valleys (20 atoms, 17 bands, 388 irreducible k-points): 6 s on 4 vCPUs (AMD EPYC).", "Together these used 28 vCPU-hours."]}}